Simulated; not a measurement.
{"step": "Ta(NH2)Cl2* + H* → Ta(NH2)Cl* + HCl*", "face": "ε-TaN(10-11)", "about": "Part of a network of reactions for the thermal atomic layer deposition of TaN on itself. The slab was cut from the crystal at rev-vdW-DF2's lattice (a = 5.210, c = 2.913 Å), and is 9.2 Å thick, with its lowest 58% of atoms held and N outermost. In rev-vdW-DF2 it had the lowest surface energy of 12 endings with the film's own formula, of 4 low-index faces that aren't polar, each in its smallest cell. In rev-vdW-DF2's tests of this slab with Cl, CO and an adatom, a finer k-mesh than the energies' moved an energy of adsorption by up to 0.02 eV (0.7%), a wider cell (where the site was the same) by 0.006 eV (0.3%), and more held layers by 0.03 eV (1.1%), where the percentages are of those energies' mean size. Vibrations are taken on a rigid slab, so by the reduced mass the stretch of a bond to one of its N, other than H's, can be a quarter or more too low. The film is taken to be this form of the crystal, though it may grow in another, or be amorphous.", "method": "Plane-wave PAW DFT in our DFT code. rev-vdW-DF2 made the structures and vibrations, from starts that learned potentials proposed, and r²SCAN+rVV10, optB88-vdW and RPBE are single points on those structures. optB88-vdW is close kin to rev-vdW-DF2, so their agreement shows little, and RPBE has no dispersion, so it binds large fragments too weakly. A star marks what is adsorbed. Each fragment is alone in its cell on a clean face, where a film that grows is crowded and rough. Energies are electronic, with no zero-point energy unless they say so. The slab is Ta48N48, with its lowest 56 atoms held, in a cell of 1.12 nm² by 25 Å, with a dipole correction. Its k-mesh is 2×2 shifted for structures and 3×3 shifted for energies, which are extrapolated from a Gaussian smearing of 0.2 eV. Each energy had a search for lower electronic states. rev-vdW-DF2's also tested for a magnet, and the other methods have spin only where it found one. Wavenumbers are with the slab held still, so by the reduced mass the stretch of a bond to one of its atoms is too low, by up to about half where that atom is much the lighter. Reactants and products are each at their lowest found, and apart, from runs that aren't among those timed here. Atoms count as bonded within 1.22 times the sum of their covalent radii plus 0.1 Å, and hollows of different stacking aren't told apart.", "search": "The learned potential PET-MAD began 36 scans and 80 guesses with the bonds half made, and refined the lowest, which it also tried at 24 other places. Another learned potential climbed from 32 copies of the lowest tops. DFT tried 1 of the lowest paths, and a lower one may exist. Moves between sites and conformers are taken to be faster than the step. One calculator jumped between all these structures, which is the likely cause of any warning on its trajectory's energy.", "known_errors": ["Against 15 barriers of small molecules on Ru, Rh, Ir and NiAl, derived from measurements (three are those of functionals that match molecular beams, one of them RPBE), the mean absolute error was 0.41 eV (46% of the mean size) in rev-vdW-DF2, 0.50 (55%) in r²SCAN+rVV10, 0.35 (39%) in optB88-vdW and 0.16 (18%) in RPBE. On average rev-vdW-DF2 put the 7 from the gas 0.56 eV (77%) too low, the 5 splittings on the surface 0.29 eV (31%) too low and the 3 recombinations 0.28 eV (22%) too high. In rev-vdW-DF2, 29 differences between them of over 0.2 eV (0.87 on average) were 58% off, and 86% had the right sign. So rev-vdW-DF2 missed our pass mark (0.2 eV and 25%, with differences under 50% off and 85% right in sign). RPBE met it. Trends between faces are barely tested. No measured case had a halogen, a precursor or a large ligand, or was on Mo or a silicide.", "In all 26 whole reactions that were checked against tabulated enthalpies (of metal halides, carbonyls and RuO₄), all four methods put the way from the gaseous precursor to the film too far uphill, by a mean 1.6 to 1.9 eV a molecule (47% to 57% of the mean size). Their spread doesn't show this error, and how it's shared among the steps is unknown.", "A random 162 steps were searched again on PET-MAD alone, about three times as hard and from another seed. In rev-vdW-DF2 its top was over 0.1 eV lower (about 14% of a typical barrier) in 24, and that much higher in 11. Only 10 of the lower ones were converged saddles that lead to the products, and those were at most 0.5 eV lower.", "As a test of the program alone, VASP made r²SCAN+rVV10 single points on the same structures for 1099 steps of smaller fragments without spin. Its barriers differed from our DFT code's by a mean 0.004 eV (0.6% of their mean size), and by at most 0.03."], "outcome": "The top is a saddle that was converged on DFT's forces, with a negative curvature along its mode. DFT relaxations from its two sides gave the structures before and after it. Those could stop at 0.05 eV/Å, so either may be a shelf and no true minimum. The saddle's mode hardly changes the reacting Ta–Cl or Cl–H distance, so it's mainly another motion, such as a turn, a slide or an approach to the slab.", "top_above_the_reactants_eV": {"rev-vdW-DF2": 3.16, "r²SCAN+rVV10": 3.37, "optB88-vdW": 3.14, "RPBE": 2.9, "range": "0.47 eV, 15% of their mean size (0.23 eV without RPBE)"}, "rates": {"about": "By transition-state theory, at kT/h over the highest in free energy of the top and the two sides, with no tunnelling, diffusion or count of equivalent paths. Where two fragments meet, a constant is per site, and is to be multiplied by both coverages. The adsorbate's atoms vibrate harmonically on a rigid slab, with imaginary modes and those under 50 cm⁻¹ raised to that, which understates the entropy of what is loosely bound.", "°C": [200, 300, 400], "forward": {"rev-vdW-DF2_zero_point_change_to_the_top_eV": -0.05, "rev-vdW-DF2_prefactor_over_the_top_at_300_°C_per_s": "1.3e+14", "log10_rate_constant_per_s": {"rev-vdW-DF2": [-19.2, -13.3, -9.1], "r²SCAN+rVV10": [-21.4, -15.1, -10.7], "optB88-vdW": [-19.0, -13.1, -9.0], "RPBE": [-16.4, -11.0, -7.2], "range": [5.0, 4.1, 3.5], "range_without_RPBE": [2.4, 2.0, 1.7]}}}, "in_rev-vdW-DF2": {"apart": {"Ta(NH2)Cl2*": "Ta to 2 N and 4 Ta; Cl to 1 Ta; N to 1 Ta", "H*": "H to 2 Ta", "Ta(NH2)Cl*": "Ta to 2 N and 4 Ta; N to 1 Ta"}, "along_the_path": {"before": {"eV_against_the_top_on_the_structures_mesh": -2.06, "parting_Ta1–Cl2_Å": 2.51, "forming_Cl2–H7_Å": 2.69, "bonded": "Ta to 1 N and 3 Ta; Cl to 1 Ta; N to 1 Ta; H to 1 N"}, "top": {"eV_against_the_top_on_the_structures_mesh": 0.0, "parting_Ta1–Cl2_Å": 4.13, "forming_Cl2–H7_Å": 1.31, "bonded": "Ta to 1 N and 4 Ta; Cl to 1 Ta; N to 1 Ta"}, "after": {"eV_against_the_top_on_the_structures_mesh": -0.11, "parting_Ta1–Cl2_Å": 3.89, "forming_Cl2–H7_Å": 1.34, "bonded": "Ta to 1 N and 4 Ta; Cl to 1 Ta; N to 1 Ta"}}, "at_the_top": {"bonds_to_the_slab_Å": {"Ta1–N(s)": [2.01], "Ta1–Ta(s)": [2.73, 2.96, 3.32, 3.43], "Cl2–Ta(s)": [2.76], "N4–Ta(s)": [2.21]}, "own_bonds_Å": {"Ta1–Cl3": 2.32, "Ta1–N4": 2.13, "N4–H5": 1.02, "N4–H6": 1.03, "Cl2–H7": 1.31}, "bader_charge_e": -0.0, "bader_charges_e": {"Ta1": 1.19, "Cl2": -0.31, "Cl3": -0.62, "N4": -1.29, "H5": 0.39, "H6": 0.36, "H7": 0.28}, "work_function_eV": {"clean": 4.28, "with_it": 3.79}, "d_band_centre_of_the_bonded_atoms_when_clean_eV": 0.9, "largest_move_of_a_slab_atom_Å": 0.24, "wavenumbers_cm-1": "183i 40 55 73 84 100 113 133 167 180 321 352 371 497 617 688 704 1493 2634 3319 3422", "structure_Å": "Ta1 0.00 0.00 1.29; Cl2 -1.27 3.86 2.00; Cl3 0.92 1.35 2.94; N4 -1.10 -1.80 1.56; H5 -2.12 -1.84 1.69; H6 -0.66 -2.42 2.26; H7 -1.67 2.74 2.54; Ta(s) 0.80 0.34 -1.30; Ta(s) -2.58 0.32 -0.78; Ta(s) -0.54 -2.28 -0.52; Ta(s) -0.49 2.90 -0.47; N(s) 1.20 -1.20 0.22"}}, "notes": ["HCl* has no energy, as it relaxed to Cl* + H*."], "run_times": ["a search for a fragment's poses with the learned potential PET-MAD (102 atoms): 452 s on 16 vCPUs (AMD EPYC).", "a search for a step's saddles with the learned potential PET-MAD (103 atoms): 3,708 s on 16 vCPUs (Intel Xeon).", "rev-vdW-DF2 search for a saddle and its ends in our DFT code, with the learned potential PET-MAD choosing the steps, 2 runs (103 atoms): 963 to 1,013 s each on 16 vCPUs (AMD EPYC).", "rev-vdW-DF2 relaxation of a slab in our DFT code (96 atoms): 72 s on 16 vCPUs (AMD EPYC).", "rev-vdW-DF2 single point on a slab in our DFT code, with a search for lower electronic states, 3 runs (96 to 103 atoms): 51 to 1,028 s each on 16 vCPUs (AMD EPYC, Intel Xeon).", "r²SCAN+rVV10 single point on a slab in our DFT code, with a search for lower electronic states, 2 runs (96 to 103 atoms): 514 to 1,016 s each on 16 vCPUs (Intel Xeon).", "optB88-vdW single point on a slab in our DFT code, with a search for lower electronic states, 2 runs (96 to 103 atoms): 78 to 205 s each on 16 vCPUs (AMD EPYC, Intel Xeon).", "RPBE single point on a slab in our DFT code, with a search for lower electronic states, 2 runs (96 to 103 atoms): 89 to 153 s each on 16 vCPUs (AMD EPYC, Intel Xeon).", "searches for saddles and their ends with a learned potential, and not DFT (103 atoms): 50 s on one shared H100.", "rev-vdW-DF2 force constants of an adsorbate by finite differences in our DFT code, 2 runs (103 atoms): 617 to 1,001 s each on 16 vCPUs (AMD EPYC, Intel Xeon)."]}